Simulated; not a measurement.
{"formula": "Nb2FePtSn2", "space_group": "I-42d", "property": "refractive index and optical absorption", "method": {"name": "r²SCAN by independent particles, moved to HSE06's gap, without excitons, local fields, phonons or spin–orbit coupling", "program": "dft", "known_error": "In our tests on 54 crystals with direct gaps over 1.2 eV, it missed the refractive index measured below the gap by 3% on average, while Abbe numbers were about a quarter too high, and absorption near the edge was often only half the measured."}, "notes": ["If p, d or f levels of Pt form a band edge, spin–orbit coupling mixes them, which can brighten a weak or forbidden transition, though not one that parity forbids.", "The onsets share the error of HSE06's gap. In our tests on eight compounds of Cr, Fe, Co or Ni without moments, HSE06's gap was always wider than the measured one, by 0.5 to 2.3 eV, about as much as it lay above plain r²SCAN's.", "The remaining notes are on the crystal's structure and ground state.", "In an intermetallic compound, boride, carbide or silicide of a transition metal, the gap in r²SCAN can be too wide as well as too narrow."], "values": {"refractive_index_at_long_wavelengths": 4.48, "electronic_permittivity": 20.0, "refractive_index_at_589_nm": 7.11, "refractive_index_at_589_nm_by_polarisation": {"across c": 6.99, "along c": 7.4}, "birefringence_at_long_wavelengths": 0.03, "birefringence_at_589_nm": 0.419, "abbe_number": null, "onset_of_direct_absorption_at_1_per_μm_eV": 1.8, "onset_above_band_gap_eV": 0.71, "onset_of_direct_absorption_at_10_per_μm_eV": 1.89, "direct_absorption_at_589_nm_per_μm": 52, "efficiency_of_an_ideal_solar_cell_0.5_μm_thick_by_direct_absorption_percent": 15.7}, "structure": {"cell": {"a": 6.118, "c": 12.12}, "sites": [["Nb", "8d", 0.2327, 0.25, 0.125], ["Fe", "4a", 0, 0, 0], ["Pt", "4b", 0, 0, 0.5], ["Sn", "8d", 0.7611, 0.25, 0.125]], "relaxed_in": "r²SCAN", "starting_structure": "a calculated one from the Open Quantum Materials Database"}, "ground_state": {"method": "r²SCAN", "program": "dft", "energy_above_hull_meV_per_atom": 0, "magnetic_order": "none"}, "notes_on_the_results": {"notes": ["Every transition is moved up by 0.42 eV, which makes the least direct gap 1.25 eV, as in HSE06. The band gap in HSE06 is 1.09 eV, and without phonons nothing is absorbed between the two.", "The transition across r²SCAN's least direct gap, at Γ, is weak: its Kane energy 2|p|²/m is 0.09 eV, as a mean over polarisations (0.00 across c and 0.27 along c). The first transition at that point whose mean Kane energy is 1 eV or more lies 0.66 eV higher.", "Direct absorption that is under 1 per μm, but can still matter in a thick piece, begins at the least direct gap of 1.25 eV.", "The polarisations' onsets lie close together: their spread, from where one reaches 1 per μm to where all do, is 0.03 eV.", "Up to 8 eV, the mean ε₂, smoothed, has peaks of 40 at 2.3 eV and 30 at 3.0 eV.", "Light of 589 nm lies above the direct gap, so the index there is the real part of a complex one, which we haven't tested and which can change fast with the wavelength. The mean index doesn't rise from 656 nm to 486, where it is 6.56 and 4.40, so it has no Abbe number.", "Sunlight (AM1.5G) offers 44.5 mA/cm² above the band gap of 1.09 eV, of which a film 500 nm thick on a mirror, with no reflection at its front, absorbs 22.0 by direct transitions. With only the radiative loss of a perfect absorber with that gap, a film's efficiency would be 15.7%."]}, "run_times": {"this_property": ["HSE06 single point with band energies (12 atoms, 75 k-points, bands at 5 k-points): 71 s on 16 vCPUs (AMD EPYC).", "r²SCAN single point with independent-particle optics, 2 runs (12 atoms, 147 k-points): 32 s (1 k-point for the optics, 57 empty bands) and 8.3 min (85 empty bands) on 4 vCPUs (AMD EPYC).", "Together these used 54 vCPU-minutes."]}}